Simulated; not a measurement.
{"formula": "NbMnB3", "space_group": "Cmcm", "property": "Bader charges", "method": {"name": "r²SCAN, with Bader's analysis of the density", "program": "our DFT code", "known_error": "In our tests on over 100 crystals, our DFT code's and VASP's mean charges of an element differed by 0.01 e in the median, and by about 0.3 e at most, in perchlorates, where our DFT code's match a calculation with all the electrons."}, "notes": ["Sites are numbered by element in the order of the structure's list, and are given only where an element's atoms differ by 0.05 e or more.", "A Bader charge is not an oxidation state: in a salt it's usually smaller, and in an alloy it also counts how the atoms share the space.", "Our own script averages the atoms' charges, and gives any maximum of the density on a bond between two like atoms of a non-metal or metalloid to those atoms.", "Electrons between the atoms, as in an electride, count as an atom's unless the density has a maximum there.", "The remaining notes are on the crystal's structure and ground state.", "r²SCAN can give a metal moments that are too large, or that the real one lacks, and can choose the wrong order."], "values": {"mean_charges_e": {"Nb": 1.45, "Mn": 0.71, "B": -0.72}, "charges_of_unlike_sites_e": {"B1": -0.76, "B2": -0.76, "B3": -0.64}, "mean_basin_volumes_Å3": {"Nb": 10.9, "Mn": 9.5, "B": 8.2}}, "structure": {"cell": {"a": 3.209, "b": 18.317, "c": 3.054}, "sites": [["Nb", "4c", 0, 0.0738, 0.25], ["Mn", "4c", 0, 0.7941, 0.25], ["B", "4c", 0, 0.3747, 0.25], ["B", "4c", 0, 0.4752, 0.25], ["B", "4c", 0, 0.677, 0.25]], "relaxed_in": "r²SCAN", "starting_structure": "a calculated one from the Open Quantum Materials Database"}, "ground_state": {"method": "r²SCAN", "program": "our DFT code", "energy_above_hull_meV_per_atom": 3, "magnetic_order": "antiferromagnetic"}, "run_times": {"this_property": ["Our DFT code, r²SCAN single point with Bader charges (20 atoms, 480 k-points, spin-polarised): 48 s on 16 vCPUs (AMD EPYC)."]}}